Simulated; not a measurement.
{"formula": "Ba3Hf2Se7", "space_group": "I4/mmm", "property": "infrared spectrum", "method": {"name": "r²SCAN+rVV10, from the harmonic vibrations at Γ and the Born charges, with the response to a field in r²SCAN", "program": "dft", "known_error": "In our tests of r²SCAN on 200 measured infrared and Raman lines of 41 crystals, half of the frequencies were within 1.6% and nine in ten within 7%, soft ones worst, but no intensity was compared with a measurement."}, "notes": ["By symmetry, the optical modes are 4A1g + B1g + 5Eg, seen in Raman spectra alone; 5A2u + 6Eu, seen in infrared spectra alone; and B2u, seen in neither.", "Only a few kinds of bond are examined in naming a mode's motion, so it may also stretch others.", "The lines are at their harmonic, transverse frequencies. Stability away from Γ wasn't calculated. Intensities are areas, averaged over directions and for a mole of the formula as it's written. A relative one has the largest as 100, and is null where symmetry forbids the line. Brackets give the direction of the field that is absorbed. Only the main shares of the kinetic energy are given.", "The values leave out spin–orbit coupling."], "caution": "The crystal's structure or ground state is in some doubt; see the notes after the results.", "values": {"infrared_active_lines": 11, "strongest_line_cm-1": 229, "its_intensity_km_per_mol": 2033, "total_intensity_km_per_mol": 5787, "highest_polar_longitudinal_frequency_cm-1": 276, "lines": [{"frequency_cm-1": 28, "symmetry": "Eg", "relative_intensity": null, "raman_active": true, "kinetic_energy": "Ba 37%, Hf 32%, Se 31%"}, {"frequency_cm-1": 34, "symmetry": "Eu (⊥ c)", "relative_intensity": 7, "raman_active": false, "kinetic_energy": "Ba 86%"}, {"frequency_cm-1": 40, "symmetry": "Eu (⊥ c)", "relative_intensity": 4, "raman_active": false, "kinetic_energy": "Se 60%, Ba 39%"}, {"frequency_cm-1": 50, "symmetry": "Eg", "relative_intensity": null, "raman_active": true, "kinetic_energy": "Hf 43%, Se 30%, Ba 27%"}, {"frequency_cm-1": 57, "symmetry": "Eu (⊥ c)", "relative_intensity": 56, "raman_active": false, "kinetic_energy": "Hf 56%, Se 38%"}, {"frequency_cm-1": 65, "symmetry": "A2u (∥ c)", "relative_intensity": 0, "raman_active": false, "kinetic_energy": "Ba 74%, Hf 23%"}, {"frequency_cm-1": 70, "symmetry": "Eg", "relative_intensity": null, "raman_active": true, "kinetic_energy": "Se 86%"}, {"frequency_cm-1": 74, "symmetry": "Eu (⊥ c)", "relative_intensity": 40, "raman_active": false, "kinetic_energy": "Se 62%, Ba 38%"}, {"frequency_cm-1": 76, "symmetry": "B2u", "relative_intensity": null, "raman_active": false, "kinetic_energy": "Se 100%"}, {"frequency_cm-1": 77, "symmetry": "Eg", "relative_intensity": null, "raman_active": true, "kinetic_energy": "Se 64%, Ba 35%"}, {"frequency_cm-1": 79, "symmetry": "Eu (⊥ c)", "relative_intensity": 0, "raman_active": false, "kinetic_energy": "Se 100%"}, {"frequency_cm-1": 80, "symmetry": "A1g", "relative_intensity": null, "raman_active": true, "kinetic_energy": "Se 58%, Ba 24%, Hf 18%"}, {"frequency_cm-1": 85, "symmetry": "B1g", "relative_intensity": null, "raman_active": true, "kinetic_energy": "Se 100%"}, {"frequency_cm-1": 87, "symmetry": "A1g", "relative_intensity": null, "raman_active": true, "kinetic_energy": "Ba 50%, Hf 43%"}, {"frequency_cm-1": 91, "symmetry": "A2u (∥ c)", "relative_intensity": 35, "raman_active": false, "kinetic_energy": "Se 67%, Hf 18%, Ba 16%"}, {"frequency_cm-1": 101, "symmetry": "A2u (∥ c)", "relative_intensity": 0, "raman_active": false, "kinetic_energy": "Ba 73%, Hf 22%"}, {"frequency_cm-1": 136, "symmetry": "A1g", "relative_intensity": null, "raman_active": true, "kinetic_energy": "Se 54%, Ba 26%, Hf 20%"}, {"frequency_cm-1": 186, "symmetry": "A2u (∥ c)", "relative_intensity": 42, "raman_active": false, "kinetic_energy": "Se 89%", "motion": "stretches Hf–Se"}, {"frequency_cm-1": 217, "symmetry": "A1g", "relative_intensity": null, "raman_active": true, "kinetic_energy": "Se 81%, Hf 19%", "motion": "stretches Hf–Se"}, {"frequency_cm-1": 229, "symmetry": "Eu (⊥ c)", "relative_intensity": 100, "raman_active": false, "kinetic_energy": "Se 89%", "motion": "stretches Hf–Se"}, {"frequency_cm-1": 230, "symmetry": "Eg", "relative_intensity": null, "raman_active": true, "kinetic_energy": "Se 88%", "motion": "stretches Hf–Se"}, {"frequency_cm-1": 232, "symmetry": "A2u (∥ c)", "relative_intensity": 1, "raman_active": false, "kinetic_energy": "Se 95%", "motion": "stretches Hf–Se"}]}, "structure": {"cell": {"a": 5.172, "c": 26.568}, "sites": [["Ba", "2a", 0, 0, 0], ["Ba", "4e", 0, 0, 0.1804], ["Hf", "4e", 0, 0, 0.3991], ["Se", "2b", 0, 0, 0.5], ["Se", "4e", 0, 0, 0.3008], ["Se", "8g", 0, 0.5, 0.0958]], "relaxed_in": "r²SCAN+rVV10", "starting_structure": "a calculated one from the Alexandria database"}, "ground_state": {"method": "r²SCAN+rVV10", "program": "dft", "energy_above_hull_meV_per_atom": 50, "magnetic_order": "none"}, "notes_on_the_results": {"notes": ["The Born charges, as means over directions and each element's atoms, are 2.83 for Ba, 7.23 for Hf and −3.28 for Se. A line's dipole needn't follow from the mean Born charges, since their principal values run from −6.19 to −1.70 for Se.", "The remaining notes are on the crystal's structure and ground state.", "At its size, the gap in r²SCAN+rVV10 is typically 20 to 40% too narrow, by our tests, and can be under half the real one."]}, "run_times": {"this_property": ["r²SCAN+rVV10 finite-difference Γ-point phonons with their ground state, 2 runs (12 atoms): 99 s (72 k-points) and 5.5 min (256 k-points) on 16 vCPUs (Intel Xeon).", "r²SCAN DFPT permittivity and Born charges with their ground state (12 atoms, 72 k-points, 243-point k-mesh for the density and further k-points of its own for the field's response): 2.7 min on 16 vCPUs (AMD EPYC).", "Together these used 2.6 vCPU-hours."]}}